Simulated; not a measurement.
{"material": "ErPt₃ on 4H-SiC(0001)", "family": "contacts to silicon carbide", "design": {"semiconductor": "4H-SiC", "face": "(0001)", "contact": "ErPt3"}, "name": "ErPt₃ on 4H-SiC(0001)", "semiconductor": "4H-SiC", "semiconductor_face": "(0001)", "contact": "ErPt3", "contact_structure": "relaxed from COD 1524324", "contact_space_group": "Pm-3m", "spin": "none, so any magnetic order is left out", "terminating_element": null, "segregated_element": null, "method": "Periodic cells of alternating semiconductor and contact, each with two interfaces and its own orientation of the contact, which takes the strain. The learned potential PET-MAD chose each cell's endings and arrangement. Our DFT code then relaxed all but the semiconductor's middle in r²SCAN (PAW, 480 eV). A barrier joins r²SCAN's Fermi level to the bulk's HSE06 band edges through the electrostatic potential in that middle, with spin–orbit coupling in the valence edge. It is the named face's, and the interface energy is the mean of that face's and the opposite one's. The interface energy is against the bulk semiconductor and the strained contact, whose strain energy is the learned potential's, at the chemical potentials given, which are in the middle of any range that is left free, and against the pure element for any added atoms. That with no reservoir has each cell at the potentials that favour it least, of those that the two crystals allow. A relaxation has settled once its forces are under 0.12 eV/Å and the next step promises under 0.03 eV, or once they are under 0.35 eV/Å and two steps have gained under 0.03 eV.", "check_against_measurements": {"summary": "This method failed its comparison with measurements on such contacts. Against 8 published barriers of cleanly laid or reacted contacts on bare 6H-SiC, it was 0.39 eV off (root mean square), and 0.18 eV too high on average. Seven more, on oxygen-covered 3C-SiC, were 0.71 eV too low. Over all 15, the difference between two contacts was 0.51 eV off, which is worse than the 0.41 eV of predicting none, and had the right sign in only 12 of 23 pairs that differ by 0.2 eV or more. Most compounds, and interface energies, are unchecked. The calculated gaps are 0.11 to 0.14 eV under the measured ones in Hara's thesis (Kyoto University). So these values are this method's, and aren't known to be a real contact's.", "properties": {}}, "known_limit": "Where our DFT code holds a lanthanide's 4f shell in the core, it uses pslibrary's PAW files with an added f projector. That projector was set by agreement with VASP, so a repeat in VASP isn't wholly independent.", "notes": ["on this polar face the barrier is rough, as the potential's slope in the semiconductor's middle is followed in a straight line to the face", "the 4f electrons of Er are held in the core, as for a trivalent atom", "every interface is clean and at 0 K; the search lets the outer 3 to 4 Å of each crystal mix, which for a reactive metal can take up most or all of the contact, as that may be only 11 Å thick", "the search is short and can miss the lowest arrangement, and the barriers have no image lowering or band bending", "the k-mesh is shifted to leave out the zone's centre, so states at a band's very edge aren't sampled; a negative barrier means that the Fermi level lies in the band, and its size is rough", "VASP supplied the band edges' small steps from the k-mesh to the true extrema, and the spin–orbit shift", "the learned potential was given Y in place of Er", "the search could add or remove outer atoms, so the element that meets the contact needn't be the one that usually ends this face"], "caution": "Some of these results are doubtful; see the notes after them.", "electron_barrier_eV": 1.5, "hole_barrier_eV": 1.63, "hse06_band_gap_eV": 3.14, "interface_energy_J_per_m2": 1.32, "interface_energy_with_no_reservoir_J_per_m2": 2.13, "values_are": "means over the cells", "cells_without_a_result": 0, "barrier_standard_error_eV": 0.27, "barrier_standard_error_is": "from the 0.27 eV by which such a contact's cells usually scatter", "chemical_potentials_against_the_elements_eV": {"Si": -0.36, "C": -0.36, "Er": -2.31, "Pt": -0.77}, "cells": [{"contact_face": "(111)", "contact_strains_percent": [7.0, 7.0], "area_angstrom2": 32.8, "formula": "C32Er5Pt17Si37", "electron_barrier_eV": 1.5, "hole_barrier_eV": 1.63, "interface_energy_J_per_m2": 1.32, "rough_electron_barrier_at_the_opposite_face_eV": 1.27, "k_mesh": [6, 6, 1], "largest_force_eV_per_angstrom": 0.102, "relaxation_settled": true, "thickest_mixed_layer_angstrom": 1.6, "contact_atoms": 22, "contact_atoms_over_3.6_angstrom_from_the_semiconductors": 9, "structure_from_the_learned_potential": {"lattice_angstrom": [[6.152, 0.0, 0.0], [-3.076, 5.327, 0.0], [-1.416, -0.051, 35.338]], "species": ["Er", "Pt", "Pt", "Pt", "Pt", "Pt", "Pt", "Si", "Si", "Si", "Si", "C", "C", "C", "C", "Si", "Si", "Si", "Si", "C", "C", "C", "C", "Si", "Si", "Si", "Si", "C", "C", "C", "C", "Si", "Si", "Si", "Si", "C", "C", "C", "C", "Si", "Si", "Si", "Si", "C", "C", "C", "C", "Si", "Si", "Si", "Si", "C", "C", "C", "C", "Si", "Si", "Si", "Si", "C", "C", "C", "C", "Si", "Si", "Si", "Si", "C", "C", "C", "C", "Si", "Si", "Si", "Si", "Pt", "Pt", "Er", "Si", "Pt", "Pt", "Er", "Pt", "Pt", "Er", "Pt", "Pt", "Pt", "Er", "Pt", "Pt"], "cartesian_positions_angstrom": [[-1.541, 4.447, -13.425], [3.2, 1.698, -13.265], [-0.124, 1.695, -13.263], [1.541, 4.579, -13.273], [1.537, 1.013, -11.111], [2.966, 3.484, -11.116], [0.113, 3.484, -11.118], [-1.536, 4.434, -9.795], [3.341, 1.623, -9.734], [1.54, 4.739, -9.736], [-0.269, 1.621, -9.734], [-1.538, 4.437, -7.921], [1.537, 4.458, -7.868], [3.094, 1.764, -7.867], [-0.019, 1.763, -7.867], [1.538, 0.886, -7.266], [3.076, 3.549, -7.265], [-0.0, 3.549, -7.264], [4.613, 0.886, -7.181], [-0.001, 3.552, -5.366], [1.538, 0.886, -5.367], [3.078, 3.552, -5.366], [4.614, 0.887, -5.32], [1.538, 4.434, -4.72], [3.072, 1.777, -4.72], [-1.538, 4.439, -4.726], [0.004, 1.777, -4.72], [1.538, 4.44, -2.836], [3.076, 1.776, -2.836], [-1.538, 4.44, -2.836], [0.0, 1.776, -2.836], [0.0, 0.0, -2.205], [-1.538, 2.664, -2.205], [3.076, 0.0, -2.205], [1.538, 2.664, -2.205], [0.0, 0.0, -0.312], [-1.538, 2.664, -0.312], [3.076, 0.0, -0.312], [1.538, 2.664, -0.312], [1.538, 4.44, 0.312], [3.076, 1.776, 0.312], [-1.538, 4.44, 0.312], [0.0, 1.776, 0.312], [1.538, 4.44, 2.199], [3.076, 1.776, 2.199], [-1.538, 4.44, 2.199], [0.0, 1.776, 2.199], [0.0, 3.552, 2.83], [1.538, 0.888, 2.83], [3.076, 3.552, 2.83], [4.614, 0.888, 2.83], [0.0, 3.551, 4.717], [1.539, 0.89, 4.743], [3.078, 3.552, 4.723], [4.613, 0.893, 4.73], [1.536, 4.437, 5.33], [3.08, 1.784, 5.36], [-1.533, 4.43, 5.345], [-0.004, 1.786, 5.356], [1.535, 4.434, 7.204], [-1.528, 4.422, 7.238], [-0.007, 1.79, 7.263], [3.08, 1.79, 7.272], [3.074, 5.316, 7.798], [0.009, 5.325, 7.842], [1.536, 2.68, 7.884], [4.611, 2.666, 7.942], [3.074, 5.294, 9.635], [0.016, 5.32, 9.705], [1.523, 2.693, 9.799], [4.592, 2.654, 10.025], [0.05, 1.65, 10.406], [1.567, 4.503, 10.403], [-1.548, 4.552, 10.411], [2.969, 1.692, 10.504], [1.492, 0.705, 12.372], [4.953, 0.1, 12.621], [0.0, 3.178, 12.941], [3.176, 0.733, 14.024], [1.476, 1.851, 15.156], [4.87, 1.834, 15.163], [3.192, 4.41, 15.113], [0.098, 4.212, 15.465], [-1.516, 3.504, 17.536], [3.177, 0.904, 17.472], [1.742, 3.511, 17.53], [0.112, 0.816, 17.493], [1.628, 5.288, 19.723], [0.121, 2.599, 19.881], [-1.389, 5.284, 19.731], [3.199, 2.561, 19.772]]}, "structure_relaxed_in_r2scan": {"lattice_angstrom": [[6.152, 0.0, 0.0], [-3.076, 5.327, 0.0], [-1.419, -0.018, 35.229]], "species": ["Er", "Pt", "Pt", "Pt", "Pt", "Pt", "Pt", "Si", "Si", "Si", "Si", "C", "C", "C", "C", "Si", "Si", "Si", "Si", "C", "C", "C", "C", "Si", "Si", "Si", "Si", "C", "C", "C", "C", "Si", "Si", "Si", "Si", "C", "C", "C", "C", "Si", "Si", "Si", "Si", "C", "C", "C", "C", "Si", "Si", "Si", "Si", "C", "C", "C", "C", "Si", "Si", "Si", "Si", "C", "C", "C", "C", "Si", "Si", "Si", "Si", "C", "C", "C", "C", "Si", "Si", "Si", "Si", "Pt", "Pt", "Er", "Si", "Pt", "Pt", "Er", "Pt", "Pt", "Er", "Pt", "Pt", "Pt", "Er", "Pt", "Pt"], "cartesian_positions_angstrom": [[-1.542, 4.452, -13.425], [3.19, 1.704, -13.275], [-0.103, 1.714, -13.277], [1.535, 4.549, -13.288], [1.54, 1.0, -11.131], [2.976, 3.492, -11.134], [0.101, 3.494, -11.131], [-1.538, 4.436, -9.811], [3.313, 1.641, -9.732], [1.54, 4.712, -9.733], [-0.238, 1.639, -9.733], [-1.539, 4.439, -7.917], [1.537, 4.458, -7.858], [3.09, 1.767, -7.857], [-0.017, 1.767, -7.857], [1.537, 0.885, -7.268], [3.077, 3.553, -7.267], [-0.003, 3.553, -7.268], [4.613, 0.888, -7.182], [-0.002, 3.552, -5.36], [1.538, 0.885, -5.361], [3.078, 3.552, -5.36], [4.613, 0.888, -5.314], [1.538, 4.434, -4.723], [3.071, 1.778, -4.724], [-1.538, 4.439, -4.73], [0.004, 1.778, -4.724], [1.538, 4.44, -2.836], [3.076, 1.776, -2.836], [-1.538, 4.44, -2.836], [0.0, 1.776, -2.836], [0.0, 0.0, -2.205], [-1.538, 2.664, -2.205], [3.076, 0.0, -2.205], [1.538, 2.664, -2.205], [0.0, 0.0, -0.312], [-1.538, 2.664, -0.312], [3.076, 0.0, -0.312], [1.538, 2.664, -0.312], [1.538, 4.44, 0.312], [3.076, 1.776, 0.312], [-1.538, 4.44, 0.312], [0.0, 1.776, 0.312], [1.538, 4.44, 2.199], [3.076, 1.776, 2.199], [-1.538, 4.44, 2.199], [0.0, 1.776, 2.199], [0.0, 3.552, 2.83], [1.538, 0.888, 2.83], [3.076, 3.552, 2.83], [4.614, 0.888, 2.83], [-0.002, 3.546, 4.712], [1.536, 0.885, 4.743], [3.077, 3.546, 4.718], [4.61, 0.888, 4.727], [1.535, 4.431, 5.334], [3.077, 1.78, 5.368], [-1.535, 4.423, 5.352], [-0.008, 1.781, 5.363], [1.533, 4.427, 7.199], [-1.533, 4.412, 7.238], [-0.013, 1.781, 7.263], [3.073, 1.78, 7.273], [3.072, 5.308, 7.814], [0.006, 5.312, 7.849], [1.527, 2.674, 7.896], [4.604, 2.655, 7.955], [3.073, 5.276, 9.649], [0.012, 5.287, 9.705], [1.507, 2.674, 9.808], [4.579, 2.63, 10.012], [0.03, 1.634, 10.441], [1.564, 4.484, 10.418], [-1.553, 4.521, 10.431], [2.954, 1.661, 10.509], [1.519, 0.687, 12.378], [4.968, 0.131, 12.63], [0.011, 3.196, 12.936], [3.196, 0.774, 14.006], [1.504, 1.882, 15.144], [4.888, 1.86, 15.136], [3.198, 4.44, 15.14], [0.108, 4.259, 15.442], [-1.518, 3.526, 17.48], [3.193, 0.934, 17.451], [1.759, 3.533, 17.482], [0.13, 0.838, 17.452], [1.627, 5.316, 19.658], [0.126, 2.628, 19.793], [-1.383, 5.31, 19.663], [3.2, 2.603, 19.701]]}}], "notes_on_the_results": {"notes": ["in its cell the two crystals have mixed, so the interface isn't abrupt: the barrier there is that of the mixed layer found, and not of the contact's own crystal and face, and the interface energy includes the heat of that reaction, as far as this thin cell and short search let it go", "the search could add or remove atoms at the chemical potentials given, as if from a reservoir, and the interface energy includes what that gained; had the two crystals been their only source, with pure elements left over, the same cells would give 2.13 J/m², or less if those elements reacted in turn"]}, "run_times": ["structure search with the learned potential PET-MAD (91 atoms): 354 s on 16 vCPUs (Intel Xeon).", "r²SCAN relaxation in our DFT code (91 atoms): 131 s on 16 vCPUs (AMD EPYC).", "r²SCAN single point in our DFT code (91 atoms): 243 s on 16 vCPUs (AMD EPYC)."]}